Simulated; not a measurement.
{"formula": "EuPd3B", "space_group": "Pm-3m", "property": "phonon-limited electrical resistivity", "method": {"name": "An attempt at harmonic phonons and their coupling to each spin's electrons by linear response in PBEsol, without spin–orbit coupling", "program": "dft", "known_error": "It leaves out magnons and disorder of the spins, and in our tests it gave 0.24 to 0.79 times the measured resistivities of seven magnets that are ordered at 300 K, and Fe's current a polarisation of 21%, against 77% measured in a film (arXiv:2412.20531), but no crystal in those tests has f electrons among its bands."}, "notes": ["It's in PBEsol since we don't run r²SCAN's linear response on magnets.", "The remaining notes are on the crystal's structure and ground state.", "A real form can lie above another if it is made at high pressure or temperature. DFT can also misrank two forms, as r²SCAN puts rutile above anatase, and hcp Co above bcc.", "r²SCAN puts Eu's filled 4f levels too high, which narrows the gap of a compound of divalent Eu or closes it, and its volume can be 5% too small. It also binds trivalent Eu too weakly, by about 0.6 eV for each Eu atom beyond its usual error, in our test against measurement.", "r²SCAN can choose the wrong magnetic order in a metal."], "values": {"resistivity_300K_microohm_cm": null}, "structure": {"cell": {"a": 4.337}, "sites": [["Eu", "1a", 0, 0, 0], ["Pd", "3c", 0, 0.5, 0.5], ["B", "1b", 0.5, 0.5, 0.5]], "relaxed_in": "r²SCAN", "starting_structure": "a calculated one from the Materials Project"}, "ground_state": {"method": "r²SCAN", "program": "dft", "energy_above_hull_meV_per_atom": 134, "magnetic_order": "antiferromagnetic"}, "notes_on_the_results": {"notes": ["No value is given. In PBEsol it has an imaginary harmonic phonon, of 5.4i meV at q = (0, 0.5, 0) in the reciprocal axes of the cell that is given, as folded into the magnetic cell's zone. In this magnetic order the crystal may distort, or be held by its atoms' own motion, or the functional may be wrong. Over the two modes of that frequency, Pd has 79% of the atoms' mean square displacement and Eu 21%. Of the mean square motion between Pd and its nearest neighbours (B), nearly all is across the bonds. The run stops at the first phonon past about 2.5i meV, so any that it hadn't reached may be more strongly imaginary. For the linear response, the crystal was first relaxed again in PBEsol, where its volume is 2.9% smaller. The moments within its atoms' spheres are 2% below the ground state's. PBEsol treats the f electrons of Eu as ordinary band electrons, which is wrong where they are nearly localised.", "The remaining notes are on the crystal's structure and ground state.", "Another structure of this formula, one from OQMD in space group P4mm, lies 74 meV per atom below the crystal."]}, "run_times": {"this_property": ["PBEsol single point, 2 runs (10 atoms, spin-polarised): 16 s (54 k-points) and 52 s (512 k-points) on 4 vCPUs (Intel Xeon).", "PBEsol relaxation (10 atoms, 216 k-points, spin-polarised, 5 steps): 16 s on 16 vCPUs (Intel Xeon).", "PBEsol DFPT electron–phonon coupling with its ground state and Boltzmann resistivity, stopped early after an imaginary phonon (10 atoms, 216 k-points, 8-point q-mesh, spin-polarised): 5.7 min on 60 vCPUs (Intel Xeon).", "Together these used 5.9 vCPU-hours."]}}